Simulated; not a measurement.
{"material": "amorphous Si₂₇Sb₁₀Se₆₃", "family": "selector and phase-change alloys", "design": {"base": "Se", "second": "Sb", "second_percent": 10, "third": "Si", "third_percent": 27, "fourth": null, "fourth_percent": 0}, "nominal_atomic_percent": {"Sb": 10.0, "Se": 63.0, "Si": 27.0}, "method": "One cell of this glass, which learned potentials quenched from the melt and DFT then relaxed. One cell's values scatter about the glass's. The melts were cooled under a load, which was chosen to bring six trial glasses near their measured densities. So fast a quench leaves more disorder than a real glass has, and the composition may really crystallise or unmix. VASP then calculated the cells in r²SCAN+rVV10 at one k-point, without spin. A cell counts as relaxed if no force is over 0.15 eV/Å. A learned potential proposes how the ions follow a strain or a field, and directions in which it slides are pinned. That can leave one cell's modulus a fifth too high. The moduli are Voigt's averages, an upper bound. Neighbours are counted within 0.4 Å of the sum of their covalent radii but not across four-membered rings, and their means are over the atoms. The mean bond length averages each kind of bond's median. The formation energy is from the elements' crystals and molecules, whose runs had their own cutoff and k-meshes, with no correction. The electrons' responses are plain r²SCAN's. The spectrum is of independent electrons on a finer mesh, with the empty bands raised by HSE06's shift. Tauc's line is fitted where α is 100,000 to 400,000 per cm. The index is at 1550 nm, from that spectrum alone. The index leaves out the defects' absorption, below the Tauc gap or under 0.25 eV in r²SCAN. A nearly gapless cell's index can be a fifth from the others'.", "check_against_measurements": {"summary": "Against measurements on chalcogenide films and glasses, this method's mean error, and its root-mean-square error in a change, were: density 3% low and 4% (32 cases, and 1 with no value); Young's modulus 14% low and 20% (32 cases); index 7% high and 11% (18 cases); dielectric constant κ 4% high and 24% (8 cases, and 2 with no value); Tauc gap 22% low and 29% (27 cases). Over amorphous materials of all sorts, they were 1% high and 2% for 50 bond lengths, and 1% high and 13% for 53 coordination numbers. Between like materials the Tauc gap did no better than predicting no change. There were too few cases to judge dielectric constant κ. No formation energy or thermal conductivity was compared.", "properties": {"density": {"bar": "met", "least_change_taken_as_resolved": "10%"}, "Young's modulus": {"bar": "missed, with an error in a change of 20%, against a bar of 13% and 44% for predicting no change", "least_change_taken_as_resolved": "22%"}, "refractive index": {"bar": "missed, with an error in a change of 11%, against a bar of 3.5% and 22% for predicting no change", "least_change_taken_as_resolved": "13%"}, "mean bond length": {"bar": "missed, with an error in a change of 2.7% among films, against a bar of 2% and 22% for predicting no change", "least_change_taken_as_resolved": "4%"}, "mean coordination number": {"bar": "missed, with an error in a change of 13% (15% among films), against a bar of 10% and 69% for predicting no change", "least_change_taken_as_resolved": "17%"}}, "failed": {"Tauc gap, between like materials": "an error in a change of 29%, against a bar of 9% and 24% for predicting no change"}}, "atoms_in_the_cell": {"Sb": 10, "Se": 63, "Si": 27}, "density_g_per_cm3": 3.74, "youngs_modulus_gpa": 18.191, "mean_coordination": 2.64, "mean_bond_length_angstrom": 2.363, "formation_energy_ev_per_atom": -0.343, "static_dielectric_constant": 8.639, "refractive_index": 2.373, "tauc_gap_ev": 1.846, "bulk_modulus_gpa": 13.365, "shear_modulus_gpa": 7.144, "electronic_dielectric_constant": 5.581, "hse06_gap_between_levels_at_gamma_ev": 1.135, "failures": [], "structure_from_the_learned_potential": {"cubic_cell_side_angstrom": 14.525, "positions_angstrom": {"Sb": [[3.069, 14.407, 7.106], [8.952, 10.055, 7.657], [9.436, 14.243, 6.275], [1.677, 3.944, 9.441], [6.241, 9.817, 4.652], [6.767, 12.449, 9.794], [1.368, 0.321, 11.085], [10.081, 13.418, 11.332], [4.501, 4.647, 13.021], [7.992, 6.56, 2.226]], "Se": [[3.373, 11.909, 7.585], [13.651, 7.908, 6.583], [7.869, 7.858, 5.299], [12.295, 13.65, 9.901], [8.167, 10.935, 1.586], [9.164, 7.578, 0.169], [3.223, 10.597, 3.147], [7.039, 11.456, 6.736], [8.477, 14.422, 9.571], [13.056, 6.767, 1.372], [6.371, 2.952, 12.403], [3.833, 14.397, 10.262], [10.384, 6.852, 8.312], [4.222, 10.385, 10.587], [10.764, 11.922, 6.756], [6.372, 1.49, 6.638], [6.464, 12.833, 12.398], [4.98, 0.666, 0.553], [1.417, 4.49, 1.0], [12.102, 9.861, 9.568], [1.718, 7.072, 3.497], [11.609, 6.679, 11.852], [5.973, 13.525, 4.062], [0.107, 2.334, 5.239], [6.38, 5.116, 0.785], [11.323, 2.589, 3.441], [9.551, 13.75, 3.674], [0.627, 1.604, 8.891], [12.93, 13.606, 4.098], [1.1, 8.486, 9.4], [2.545, 2.845, 12.51], [4.508, 6.065, 10.832], [13.448, 3.442, 12.65], [6.774, 3.612, 9.156], [1.051, 0.709, 1.911], [11.703, 10.178, 0.196], [3.743, 2.101, 4.054], [8.592, 10.617, 10.158], [1.823, 13.494, 4.85], [9.736, 3.547, 0.1], [8.886, 4.226, 5.93], [3.238, 11.627, 13.931], [6.607, 7.571, 8.582], [11.517, 1.148, 7.067], [4.344, 8.491, 5.863], [1.006, 12.273, 10.648], [12.292, 4.713, 6.135], [1.891, 5.345, 7.136], [10.488, 3.607, 9.522], [8.228, 6.172, 11.473], [7.415, 2.347, 3.24], [8.48, 14.418, 0.399], [13.725, 5.052, 9.235], [14.266, 10.235, 2.915], [5.288, 5.0, 5.877], [10.656, 1.325, 12.097], [6.091, 9.171, 13.272], [5.761, 8.038, 2.226], [1.764, 8.403, 0.26], [10.818, 8.919, 3.329], [0.899, 6.328, 12.265], [12.0, 0.32, 0.776], [14.222, 11.548, 7.327]], "Si": [[0.42, 6.773, 8.05], [0.184, 0.432, 4.008], [13.918, 9.483, 8.222], [2.9, 0.178, 3.133], [11.392, 0.353, 2.99], [12.288, 11.88, 8.513], [6.022, 7.093, 6.431], [12.644, 8.968, 1.921], [7.458, 3.338, 14.395], [6.884, 3.734, 6.903], [12.33, 2.526, 5.456], [0.816, 6.656, 1.431], [10.144, 5.752, 10.296], [10.462, 4.724, 7.515], [1.663, 9.09, 2.428], [10.176, 1.285, 14.3], [9.866, 9.407, 1.302], [13.458, 5.43, 11.532], [0.954, 4.272, 13.306], [6.25, 9.856, 0.908], [7.024, 1.484, 1.131], [4.677, 13.576, 2.158], [6.577, 5.748, 9.933], [5.042, 11.092, 12.604], [4.441, 11.379, 1.335], [5.844, 1.259, 4.423], [3.1, 12.243, 9.827]]}}, "structure_relaxed_by_dft": {"cubic_cell_side_angstrom": 14.559, "positions_angstrom": {"Sb": [[3.186, 1.298, 7.996], [9.129, 10.139, 7.504], [9.449, 14.263, 6.198], [2.153, 3.59, 9.036], [6.01, 9.954, 4.782], [6.689, 12.325, 9.682], [1.135, 14.369, 11.435], [10.075, 13.436, 11.155], [4.381, 4.487, 12.847], [7.518, 6.321, 2.497]], "Se": [[3.49, 12.289, 7.868], [13.917, 8.043, 6.577], [7.733, 8.039, 5.236], [12.325, 13.781, 9.803], [8.106, 10.759, 2.128], [9.038, 7.378, 0.686], [3.044, 10.708, 3.172], [7.172, 11.578, 6.625], [8.465, 14.382, 9.389], [13.077, 6.69, 1.457], [6.35, 2.851, 12.305], [3.685, 14.166, 11.149], [10.404, 6.978, 8.254], [4.464, 10.344, 10.675], [10.928, 12.014, 6.638], [6.481, 1.555, 6.524], [6.683, 12.792, 12.314], [5.021, 0.509, 0.481], [1.439, 4.501, 0.849], [12.123, 9.96, 9.453], [1.73, 7.043, 3.474], [11.618, 6.655, 11.839], [6.05, 13.63, 4.017], [0.009, 2.377, 5.311], [6.285, 5.112, 0.528], [11.368, 2.633, 3.3], [9.6, 13.842, 3.582], [0.812, 1.102, 9.042], [12.986, 13.693, 4.029], [1.068, 8.597, 9.55], [2.444, 2.773, 12.405], [4.472, 5.984, 10.689], [13.452, 3.485, 12.465], [6.783, 3.597, 9.084], [1.081, 0.812, 1.952], [11.491, 10.026, 0.481], [3.864, 2.196, 3.839], [8.682, 10.605, 10.002], [1.88, 13.786, 5.038], [9.679, 3.496, 0.006], [8.866, 4.425, 5.859], [3.41, 11.581, 13.997], [6.784, 7.483, 8.51], [11.399, 1.282, 6.963], [4.225, 8.554, 6.101], [1.063, 11.812, 10.919], [12.275, 4.83, 6.004], [2.253, 5.738, 7.231], [10.466, 3.708, 9.398], [8.233, 6.178, 11.436], [7.514, 2.35, 3.098], [8.507, 14.398, 0.331], [13.695, 5.208, 9.061], [14.257, 10.194, 2.958], [5.301, 5.037, 5.769], [10.569, 1.307, 12.008], [6.38, 9.238, 13.519], [5.444, 7.986, 2.327], [1.699, 8.418, 0.25], [10.925, 8.76, 3.687], [0.875, 6.365, 12.217], [12.018, 0.338, 0.67], [14.421, 11.697, 7.419]], "Si": [[0.557, 6.827, 8.15], [0.238, 0.471, 4.066], [14.06, 9.585, 8.228], [2.865, 0.191, 3.22], [11.457, 0.387, 2.911], [12.413, 11.981, 8.456], [5.944, 7.138, 6.429], [12.622, 8.85, 2.121], [7.396, 3.291, 14.312], [6.906, 3.807, 6.839], [12.302, 2.628, 5.354], [0.806, 6.625, 1.404], [10.179, 5.846, 10.235], [10.483, 4.865, 7.425], [1.626, 9.07, 2.429], [10.17, 1.246, 14.228], [9.787, 9.225, 1.757], [13.524, 5.483, 11.301], [0.903, 4.284, 13.178], [6.238, 9.795, 1.153], [7.03, 1.423, 1.036], [4.649, 13.611, 2.217], [6.576, 5.717, 9.906], [5.251, 11.063, 12.679], [4.441, 11.373, 1.448], [5.9, 1.346, 4.318], [3.13, 12.206, 10.002]]}}, "run_times": ["melt and quench on a learned NEP in LAMMPS, and an anneal on PET-MAD-S 1.6, 6 runs (100 atoms): 982 to 1,102 s each on 4 vCPUs (AMD EPYC).", "r²SCAN+rVV10 relaxation in VASP, 6 runs (100 atoms): 907 to 2,827 s each on 16 vCPUs (AMD EPYC, Intel Xeon).", "r²SCAN response to a field in VASP, 4 runs (100 atoms): 2,199 to 4,121 s each on 16 vCPUs (AMD EPYC).", "r²SCAN+rVV10 force constants in VASP, 4 runs (100 atoms): 619 to 938 s each on 16 vCPUs (AMD EPYC, Intel Xeon).", "r²SCAN+rVV10 elastic constants in VASP, with no result: 1,858 s on 16 vCPUs (AMD EPYC).", "HSE06 levels in VASP, 4 runs (100 atoms): 167 to 285 s each on 16 vCPUs (AMD EPYC).", "r²SCAN optical spectrum in VASP, 4 runs (100 atoms): 420 to 1,576 s each on 16 vCPUs (AMD EPYC, Intel Xeon).", "r²SCAN+rVV10 elastic constants in VASP, 5 runs (100 atoms): 625 to 1,347 s each on 16 vCPUs (AMD EPYC, Intel Xeon)."]}